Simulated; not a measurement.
{"formula": "C", "crystal": "diamond", "space_group": "Fd-3m", "property": "how much a point defect lowers the lattice thermal conductivity", "of": {"defect": "Mn on C's site", "site": "8a (0.125, 0.125, 0.125)", "charge": -1, "unpaired_electrons": 0, "guest's_distance_from_that_site_in_r²SCAN_Å": 0.0, "masses_amu": {"Mn": 54.9, "C": 12.0}, "1e20_per_cm3_as_percent_of_the_atoms": 0.056}, "series": ["Defects on C's site in diamond, at a charge of −1, as scatterers of heat", "Mn on C's site in diamond, at each charge, as a scatterer of heat", "Mn on C's site in different crystals, at a charge of −1, as a scatterer of heat"], "method": {"programs": "VASP 6.6.1 for the forces, phono3py 4.13 for three-phonon scattering and the Boltzmann equation, FourPhonon 1.3 for four-phonon scattering, and our own scripts for the sum over the three lowest branches, isotope scattering (by Tamura's formula), relaxations, force constants and T-matrix", "steps": ["The defect's spin and starting structure were taken from a separate search of ours in VASP, among several structures. By that search's energies in r²SCAN, set against HSE06's band edges, this is its stable charge for Fermi levels from 3.13 to 5.3 eV above the valence-band top, in a gap of 5.3 eV.", "It was relaxed in r²SCAN in supercells of 64 and 216 sites, and from r²SCAN's structure in HSE06 and in PBEsol in 64, each at that method's own lattice constants, in a uniform background charge. Since one k-point can distort a defect in the small supercell, r²SCAN relaxed it there with 4 symmetric ones, and the force that one alone then leaves was taken out of the other two methods' relaxations. Its distances and stretching constants are given for the large supercell in r²SCAN, and for the small one in the other two.", "In each of those, force constants were calculated for the guest and its first neighbours, and for any far-moved or spin-bearing atoms and their neighbours, by moves of ±0.02 Å, with symmetry used for equivalent atoms. In r²SCAN's small supercell that was done for the nearest 17 atoms, out to about the second neighbours, and every method takes the outer ones' part from there. HSE06 and PBEsol take the change from the small supercell to the large one from r²SCAN. Further out, to about 7 Å, the change in the force constants comes from the defect's strain and the pure crystal's third-order constants.", "Each phonon's rate of scattering is the T-matrix's, which holds to all orders for one defect in an endless crystal (after Mingo and others, 2010). It's averaged over the defect's orientations, multiplied by the concentration, and added to the phonon's other rates. A rate that is given for a frequency is a weighted mean over the phonons within about 12% of it, each scaled to it as the fourth power (or within about 20% and as the square, for the pure crystal's). So near a sharp resonance it can be far from the rate at that very frequency. Mass and bonds interfere, so their separate parts don't add up to the whole. A resonance here is a frequency at which one scattering channel's phase shift rises through an odd multiple of π/2, where that channel scatters as strongly as it can. It may be sharp or very broad, and is counted only if the shift goes on by at least 0.1π before it falls back. The shifts are found with the crystal's spectrum smoothed over about 0.2% of its highest frequency, so a resonance that needs a sharper feature of that spectrum, such as a flat band's edge, isn't counted. In 200 tests on coarser grids of frequencies and wavevectors, 96% gave the same result within 3%. In the others the lowest resonance moved by up to 60%, or was found on only one grid.", "The pure crystal was relaxed in each method, at 0 K and with no thermal expansion. HSE06's was relaxed in r²SCAN with the hybrid's change in the forces and stress added, as found in a supercell of 64 atoms.", "Its harmonic force constants come from moving each atom by ±0.02 Å, in r²SCAN in a supercell of 216 atoms. HSE06's and PBEsol's are those, plus the method's own difference from r²SCAN in 64 atoms. Each supercell has one k-point, away from Γ, and a cutoff of 420 eV.", "Its third- and fourth-order constants were fitted to the forces in small, randomly shaken supercells, in r²SCAN and in PBEsol. HSE06 has no fit of its own. It takes r²SCAN's, with the third order multiplied by 1.06, the ratio of the two methods' cubic forces in one shaken supercell.", "The conductivity is the lattice's alone, with three-phonon, four-phonon and natural isotope scattering, and is a mean over directions unless one is named. Relaxation times were summed over a mesh of 29,791 wavevectors, except in the three lowest branches, which our own script summed over 6,000 distinct ones that crowd towards Γ. There the three- and four-phonon rates are interpolated, with the three-phonon ones near Γ calculated on meshes two and four times as fine. For longer waves than were calculated, both are taken to fall as the square of the frequency. What the full solution of the Boltzmann equation adds to the relaxation times' result was taken from a mesh of 9,261 wavevectors, and the tunnelling between branches was added."], "known_error": "This method missed our pass mark against measurements at 300 K. For 11 impurities that give few free carriers, r²SCAN's added thermal resistivity is typically off by a factor of 1.6, either way, where the mark was 1.5. The worst three are off by 2.5 to 3, and the conductivity itself typically by 22%. Of 21 pairs of their samples that differ clearly, 15 are in the right order. A twelfth impurity gave no result. It's much worse for dopants that give free carriers. For five in Si, 3C-SiC and GaN, the measured added resistivity is typically four times r²SCAN's, and can be far more, probably because the carriers' own scattering is left out. So these values aren't those of a crystal with that many free carriers. The change in the force constants is cut off beyond the nearest atoms, in every method alike. Against r²SCAN's own forces for a frozen sound wave, on ten dopants, that put the bonds' part of the scattering off by about 10% in the middle of the acoustic band, and by a typical factor of 1.5 (2.7 at worst) at the lowest frequencies tested, either way. Against published calculations of 12 defects, r²SCAN's added resistivity is within 40% for nine. For three shallow dopants it's about two to four times smaller than theirs, which we haven't explained."}, "results": {"r²SCAN": {"mean_conductivity_at_300_K_without_free_carriers_W_per_m_K": {"pure": 2250, "1e17 per cm³": 2230, "1e18 per cm³": 2080, "1e19 per cm³": 1440, "1e20 per cm³": 564, "1e21 per cm³": 183}, "defects_per_cm3_that_lower_it_by": {"a tenth": 1.4e+18, "half": 2.1e+19}, "with_1e20_defects_per_cm3": {"fall_at_300_K_percent": 75, "added_thermal_resistivity_at_300_K_m_K_per_kW": 1.3, "conductivity_at_300_K_with_part_of_the_scattering_W_per_m_K": {"the change of mass alone": 629, "the change of the bonds alone": 918}, "other_conductivities_W_per_m_K": {"at 200 K": {"pure": 4770, "with_defects": 975}, "at 400 K": {"pure": 1540, "with_defects": 484}, "at 600 K": {"pure": 964, "with_defects": 417}, "with boundaries that limit free paths to 20 nm, at 300 K": {"pure": 77.9, "with_defects": 62.2}, "with boundaries that limit free paths to 100 nm, at 300 K": {"pure": 314, "with_defects": 165}, "with boundaries that limit free paths to 1000 nm, at 300 K": {"pure": 1220, "with_defects": 315}}, "below_which_half_of_the_heat_is_carried_by_relaxation_times_at_300_K": {"frequency_THz": {"pure": 14}, "free_path_nm": {"pure": 500}}, "mean_scattering_rates_of_phonons_at_300_K_per_ns": {"4 THz": {"by_the_defects": 1.0, "by_their_mass_alone": 0.68, "by_their_bonds_alone": 0.19, "in_the_pure_crystal": 4.3}, "6 THz": {"by_the_defects": 10, "by_their_mass_alone": 5.0, "by_their_bonds_alone": 0.97, "in_the_pure_crystal": 8.7}, "8 THz": {"by_the_defects": 220, "by_their_mass_alone": 31, "by_their_bonds_alone": 3.2, "in_the_pure_crystal": 13}, "12 THz": {"by_the_defects": 100, "by_their_mass_alone": 370, "by_their_bonds_alone": 23, "in_the_pure_crystal": 19}, "16 THz": {"by_the_defects": 130, "by_their_mass_alone": 92, "by_their_bonds_alone": 200, "in_the_pure_crystal": 21}, "24 THz": {"by_the_defects": 110, "by_their_mass_alone": 74, "by_their_bonds_alone": 95, "in_the_pure_crystal": 40}}}, "lowest_resonance": {"frequency_THz": 9.0}, "the_guest's_neighbours": [{"to": "4 C", "distance_Å": 1.75, "stretching_constant_eV_per_Å2": 28.0}], "C's_neighbours_in_the_pure_crystal": [{"to": "4 C", "distance_Å": 1.54, "stretching_constant_eV_per_Å2": 13.8}], "principal_stiffnesses_against_moving_that_atom_alone_eV_per_Å2": {"Mn": [47.4, 47.4, 47.4], "C in the pure crystal": [46.2, 46.2, 46.2]}}, "HSE06": {"mean_conductivity_at_300_K_without_free_carriers_W_per_m_K": {"pure": 2510, "1e17 per cm³": 2490, "1e18 per cm³": 2310, "1e19 per cm³": 1590, "1e20 per cm³": 617, "1e21 per cm³": 199}, "defects_per_cm3_that_lower_it_by": {"a tenth": 1.3e+18, "half": 2e+19}, "with_1e20_defects_per_cm3": {"fall_at_300_K_percent": 75, "added_thermal_resistivity_at_300_K_m_K_per_kW": 1.2, "conductivity_at_300_K_with_part_of_the_scattering_W_per_m_K": {"the change of mass alone": 697, "the change of the bonds alone": 1010}, "other_conductivities_W_per_m_K": {"at 200 K": {"pure": 5440, "with_defects": 1070}, "at 400 K": {"pure": 1700, "with_defects": 525}, "at 600 K": {"pure": 1060, "with_defects": 454}, "with boundaries that limit free paths to 20 nm, at 300 K": {"pure": 79.3, "with_defects": 63.4}, "with boundaries that limit free paths to 100 nm, at 300 K": {"pure": 323, "with_defects": 169}, "with boundaries that limit free paths to 1000 nm, at 300 K": {"pure": 1300, "with_defects": 326}}, "below_which_half_of_the_heat_is_carried_by_relaxation_times_at_300_K": {"frequency_THz": {"pure": 14}, "free_path_nm": {"pure": 580}}, "mean_scattering_rates_of_phonons_at_300_K_per_ns": {"4 THz": {"by_the_defects": 0.99, "by_their_mass_alone": 0.64, "by_their_bonds_alone": 0.2, "in_the_pure_crystal": 3.3}, "6 THz": {"by_the_defects": 10, "by_their_mass_alone": 4.6, "by_their_bonds_alone": 1.0, "in_the_pure_crystal": 6.9}, "8 THz": {"by_the_defects": 230, "by_their_mass_alone": 27, "by_their_bonds_alone": 3.4, "in_the_pure_crystal": 11}, "12 THz": {"by_the_defects": 100, "by_their_mass_alone": 380, "by_their_bonds_alone": 25, "in_the_pure_crystal": 17}, "16 THz": {"by_the_defects": 130, "by_their_mass_alone": 97, "by_their_bonds_alone": 200, "in_the_pure_crystal": 19}, "24 THz": {"by_the_defects": 110, "by_their_mass_alone": 73, "by_their_bonds_alone": 100, "in_the_pure_crystal": 38}}}, "lowest_resonance": {"frequency_THz": 8.9}, "the_guest's_neighbours": [{"to": "4 C", "distance_Å": 1.74, "stretching_constant_eV_per_Å2": 29.3}], "C's_neighbours_in_the_pure_crystal": [{"to": "4 C", "distance_Å": 1.53, "stretching_constant_eV_per_Å2": 15.6}], "principal_stiffnesses_against_moving_that_atom_alone_eV_per_Å2": {"Mn": [47.3, 47.3, 47.3], "C in the pure crystal": [48.9, 48.9, 48.9]}}, "PBEsol": {"mean_conductivity_at_300_K_without_free_carriers_W_per_m_K": {"pure": 2220, "1e17 per cm³": 2200, "1e18 per cm³": 2060, "1e19 per cm³": 1450, "1e20 per cm³": 568, "1e21 per cm³": 180}, "defects_per_cm3_that_lower_it_by": {"a tenth": 1.5e+18, "half": 2.2e+19}, "with_1e20_defects_per_cm3": {"fall_at_300_K_percent": 74, "added_thermal_resistivity_at_300_K_m_K_per_kW": 1.3, "conductivity_at_300_K_with_part_of_the_scattering_W_per_m_K": {"the change of mass alone": 635, "the change of the bonds alone": 906}, "other_conductivities_W_per_m_K": {"at 200 K": {"pure": 4770, "with_defects": 969}, "at 400 K": {"pure": 1510, "with_defects": 488}, "at 600 K": {"pure": 934, "with_defects": 417}, "with boundaries that limit free paths to 20 nm, at 300 K": {"pure": 79.5, "with_defects": 63.7}, "with boundaries that limit free paths to 100 nm, at 300 K": {"pure": 319, "with_defects": 169}, "with boundaries that limit free paths to 1000 nm, at 300 K": {"pure": 1210, "with_defects": 321}}, "below_which_half_of_the_heat_is_carried_by_relaxation_times_at_300_K": {"frequency_THz": {"pure": 14}, "free_path_nm": {"pure": 490}}, "mean_scattering_rates_of_phonons_at_300_K_per_ns": {"4 THz": {"by_the_defects": 1.2, "by_their_mass_alone": 0.73, "by_their_bonds_alone": 0.21, "in_the_pure_crystal": 4.1}, "6 THz": {"by_the_defects": 13, "by_their_mass_alone": 5.4, "by_their_bonds_alone": 1.1, "in_the_pure_crystal": 8.2}, "8 THz": {"by_the_defects": 420, "by_their_mass_alone": 35, "by_their_bonds_alone": 3.7, "in_the_pure_crystal": 13}, "12 THz": {"by_the_defects": 83, "by_their_mass_alone": 330, "by_their_bonds_alone": 33, "in_the_pure_crystal": 19}, "16 THz": {"by_the_defects": 130, "by_their_mass_alone": 84, "by_their_bonds_alone": 190, "in_the_pure_crystal": 22}, "24 THz": {"by_the_defects": 100, "by_their_mass_alone": 76, "by_their_bonds_alone": 86, "in_the_pure_crystal": 42}}}, "lowest_resonance": {"frequency_THz": 8.6}, "the_guest's_neighbours": [{"to": "4 C", "distance_Å": 1.74, "stretching_constant_eV_per_Å2": 27.7}], "C's_neighbours_in_the_pure_crystal": [{"to": "4 C", "distance_Å": 1.54, "stretching_constant_eV_per_Å2": 14.2}], "principal_stiffnesses_against_moving_that_atom_alone_eV_per_Å2": {"Mn": [44.5, 44.5, 44.5], "C in the pure crystal": [45.1, 45.1, 45.1]}}}, "agreement": "At 300 K, 1e20 of these defects per cm³ lower the mean conductivity by 75% in r²SCAN, 75% in HSE06 and 74% in PBEsol. So the methods agree closely on the added resistivity, whose largest value is 1.09 times the smallest. Beside that of the C that it replaces, the guest's mean stiffness is 3% higher in r²SCAN, 3% lower in HSE06 and 1% lower in PBEsol, so they disagree on that change's sign. In every method the change of mass alone scatters more than that of the bonds. The lowest resonance is at 9.0 THz in r²SCAN, 8.9 THz in HSE06 and 8.6 THz in PBEsol.", "structure": {"host": {"cell_in_Å": {"r²SCAN": {"a": 3.561}, "HSE06": {"a": 3.543}, "PBEsol": {"a": 3.555}}, "sites_in_r²SCAN": [["C", "8a", 0.125, 0.125, 0.125]], "origin_choice": 2, "starting_structure": "a measured one from the Crystallography Open Database"}, "the_guest's_place_in_r²SCAN_as_fractions_of_the_cell": [0.125, 0.125, 0.125], "nearby_atoms_in_r²SCAN_in_Å_from_the_guest_with_x_along_a_and_y_in_the_plane_of_a_and_b": [["Mn", 0.0, 0.0, 0.0], ["C", 1.01, -1.01, 1.01], ["C", 1.01, 1.01, -1.01], ["C", -1.01, 1.01, 1.01], ["C", -1.01, -1.01, -1.01], ["C", -0.01, 1.81, 1.81], ["C", -0.01, -1.81, -1.81], ["C", -1.81, -1.81, -0.02], ["C", -1.81, 0.02, 1.81], ["C", 1.81, 1.81, -0.02], ["C", 1.81, 0.01, -1.81], ["C", 0.02, 1.81, -1.81], ["C", -1.81, -0.02, -1.81], ["C", -1.81, 1.81, 0.02], ["C", 0.02, -1.81, 1.81], ["C", 1.81, -1.81, 0.01], ["C", 1.81, -0.02, 1.81]]}, "notes": {"on all the methods": ["These values are for this defect alone, spread at random, with no clusters or precipitates. The higher concentrations may be far more than the crystal can dissolve.", "A charged defect comes with free carriers or with other defects that balance its charge, and their own scattering is left out, as is any heat that carriers conduct. For a shallow dopant, the free carriers can scatter more than the dopant does.", "Spin–orbit coupling is left out.", "In r²SCAN, the added resistivity at 1e20 per cm³ changes by 0.98% without the finest mesh of wavevectors, by relaxation times, and by 0.38% if the second neighbours' own force constants come from the strain alone.", "In the small supercell, one k-point leaves a force of up to 0.21 eV/Å in r²SCAN on the structure that was relaxed with several. So the defect feels its periodic images strongly there, and the other methods' differences from r²SCAN are less sure.", "The pure crystal's own force constants and scattering rates were calculated once beforehand, in 65 core-hours, which the runs below leave out.", "VASP prints its BRMIX warning once in a charged cell's first, rough run, since that starts from neutral atoms' density. That one is harmless."]}, "run_times": ["r²SCAN relaxation in VASP (64 atoms): 842 s on 32 vCPUs (AMD EPYC).", "r²SCAN relaxation in VASP, 2 runs (64 to 216 atoms): 142 to 1,618 s each on 16 vCPUs (AMD EPYC).", "r²SCAN force constants in VASP, 2 runs (64 to 216 atoms): 284 to 1,523 s each on 16 vCPUs (AMD EPYC).", "the change in the force constants, and the supercell's stability, 4 runs: 2 s each on 4 vCPUs (AMD EPYC, Intel Xeon).", "the change in the force constants, matched between the supercells, 3 runs: 1 to 2 s each on 4 vCPUs (Intel Xeon).", "the T-matrix, and the Boltzmann equation in phono3py, 3 runs: 305 to 458 s each on 16 vCPUs (AMD EPYC, Intel Xeon).", "the scattering's phase shifts, for any resonances, 3 runs: 88 to 130 s each on 16 vCPUs (AMD EPYC, Intel Xeon).", "HSE06 relaxation in VASP (64 atoms): 164 s on 16 vCPUs (AMD EPYC).", "HSE06 force constants in VASP (64 atoms): 519 s on 16 vCPUs (AMD EPYC).", "PBEsol relaxation in VASP (64 atoms): 37 s on 16 vCPUs (AMD EPYC).", "PBEsol force constants in VASP (64 atoms): 77 s on 16 vCPUs (Intel Xeon)."]}